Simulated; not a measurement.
{"material": "amorphous Si₄₅As₆Se₄₉", "nominal_atomic_percent": {"As": 6.0, "Se": 49.0, "Si": 45.0}, "how_its_cells_were_made": "A learned potential (a NEP) cooled 6 melts of about 100 atoms (starting temperature 1200 K) at 0.7 K/ps, under 0.3 GPa, and another, PET-MAD, annealed them. VASP, in r²SCAN+rVV10 without spin, then relaxed each glass's atoms and volume at 0 K. The melts were cooled under a load, which was chosen to bring six trial glasses near their measured densities. So fast a quench leaves more disorder than a real glass has, and the composition may really crystallise or unmix.", "cell": "Number 1 of 6. One cell's values scatter about the glass's.", "atoms_in_the_cell": {"As": 6, "Se": 49, "Si": 45}, "structure": {"method": "A learned potential's quench, last relaxed in r²SCAN+rVV10 by our DFT code.", "cubic_cell_side_angstrom": 14.082, "positions_angstrom": {"As": [[10.68, 4.93, 1.78], [0.92, 12.29, 11.43], [9.86, 12.09, 9.21], [12.14, 10.05, 12.83], [13.62, 11.57, 9.53], [2.19, 0.13, 1.85]], "Se": [[7.26, 7.27, 1.73], [2.36, 5.49, 9.59], [11.44, 6.51, 5.53], [0.46, 8.11, 11.13], [9.26, 4.29, 7.69], [12.05, 10.22, 6.5], [3.4, 10.16, 1.49], [5.77, 9.53, 4.41], [8.8, 8.93, 7.24], [9.51, 3.46, 4.32], [12.67, 1.05, 9.61], [2.47, 11.67, 4.79], [7.24, 12.36, 6.66], [12.76, 3.37, 13.46], [9.17, 3.01, 12.35], [6.15, 5.23, 9.45], [4.08, 13.95, 7.06], [5.41, 9.8, 12.76], [9.25, 11.54, 4.09], [7.5, 11.85, 0.7], [2.99, 6.85, 13.19], [7.99, 7.98, 10.94], [5.3, 10.17, 9.03], [7.44, 0.88, 9.34], [12.63, 13.88, 13.89], [4.98, 2.4, 11.37], [4.02, 13.22, 12.31], [12.63, 1.81, 2.87], [7.56, 6.57, 5.48], [6.52, 5.15, 13.18], [0.73, 7.86, 7.21], [0.5, 5.05, 2.28], [11.18, 8.52, 9.72], [0.03, 8.71, 4.04], [3.57, 3.47, 0.59], [6.59, 2.18, 6.4], [5.81, 13.78, 3.58], [4.3, 6.43, 6.43], [12.72, 12.36, 3.11], [0.64, 0.65, 5.6], [1.3, 4.29, 5.92], [9.6, 0.46, 2.38], [6.36, 1.22, 0.55], [10.45, 6.33, 12.63], [13.54, 7.43, 0.43], [10.15, 0.69, 6.64], [2.16, 0.82, 9.33], [5.44, 4.71, 3.6], [1.33, 1.81, 12.5]], "Si": [[3.76, 3.32, 2.9], [13.18, 9.12, 1.96], [1.59, 3.66, 3.73], [12.92, 9.62, 10.67], [11.88, 13.06, 10.19], [12.78, 3.76, 1.67], [10.54, 12.42, 2.4], [0.49, 0.51, 10.83], [8.62, 13.65, 7.9], [8.27, 14.03, 0.6], [5.79, 0.56, 12.5], [1.95, 7.38, 3.62], [3.97, 8.55, 3.18], [9.69, 11.01, 0.74], [3.91, 8.41, 9.61], [5.11, 6.59, 2.23], [8.85, 2.54, 6.28], [10.17, 11.33, 12.62], [11.08, 13.43, 12.34], [13.62, 11.86, 13.4], [10.55, 8.63, 5.71], [9.47, 5.34, 5.65], [6.25, 6.51, 11.37], [7.51, 8.2, 3.79], [10.76, 9.04, 1.7], [3.18, 1.05, 11.35], [3.85, 0.91, 3.4], [9.32, 0.75, 12.7], [10.53, 10.02, 8.17], [0.73, 1.46, 3.44], [2.75, 13.93, 5.22], [6.69, 9.87, 10.87], [2.09, 11.81, 2.55], [4.31, 6.34, 8.69], [4.52, 5.54, 0.22], [0.01, 11.23, 1.58], [8.37, 11.59, 11.11], [11.28, 6.95, 0.61], [1.71, 7.67, 9.24], [4.44, 7.93, 11.83], [10.68, 4.25, 13.58], [5.99, 0.02, 5.83], [2.08, 6.5, 5.83], [9.58, 9.3, 3.72], [7.7, 13.87, 11.35]]}}, "density": {"method": "The volume that VASP's r²SCAN+rVV10 gave after the learned potential's quench.", "known_error": "It was about 4% under the measured density in 32 chalcogenide glasses and films.", "g_per_cm3": 3.32}, "thermal_conductivity": {"method": "Calculated by the harmonic theory of Allen and Feldman, in r²SCAN+rVV10 without spin, by our plane-wave PAW DFT code. That relaxed the cell's atoms again at its volume, to 0.003 eV/Å, and found its force constants by perturbation theory, at 300 eV and Γ. They were interpolated to 4×4×4 wavevectors, with the long-ranged forces of the Born charges. A mode's diffusivity sums its couplings to the others by the heat flux, and we gave that sum's delta function a Gaussian's standard deviation of 0.6 meV, which is four spacings of the lower half of the modes. The modes have Bose–Einstein statistics, and the structure is frozen at every temperature. Anharmonicity, the long free paths of sound waves, any electrons' heat and a film's interfaces are left out.", "known_error": "It usually reads low, and it failed its check on changes. For about 35 chalcogenide glasses and films at room temperature, it gave a median of about 0.75 of the measured value, and 0.6 to 1.15 for eight in ten. Most bulk selenides read about 0.7, as did Ge₂Sb₂Te₅, the best-measured film, while one laboratory's films and two Te-rich glasses mostly read high. It followed the changes among bulk Ge–Ga–Se glasses, but among like tellurides it did worse than assuming none. Other temperatures are unchecked, and many such glasses soften or crystallise below 600 K.", "at_300_k_w_per_m_k": 0.194, "along_x_y_and_z_at_300_k_w_per_m_k": [0.209, 0.202, 0.173], "by_temperature_w_per_m_k": {"100 K": 0.153, "150 K": 0.172, "200 K": 0.183, "250 K": 0.19, "300 K": 0.194, "400 K": 0.199, "500 K": 0.202, "600 K": 0.203}}, "dielectric_response": {"method": "Perturbation theory in r²SCAN+rVV10 by our DFT code, on one shifted k-point, with the ions' part from the harmonic modes at Γ. One soft mode can dominate that part in a cell.", "known_error": "These weren't checked against measurements, and defect levels in a quenched cell's gap can inflate them. In 99 chalcogenide cells the electronic constant was a median 6% above that of a method in VASP, and the static one 9%.", "electronic_dielectric_constant": 6.42, "static_dielectric_constant": 7.96, "mean_born_charges_e": {"As": -0.74, "Se": -1.28, "Si": 1.49}}, "run_times": ["r²SCAN+rVV10 relaxation, perturbation theory with a field and Allen–Feldman sums in our DFT code (100 atoms): 635 s on 16 vCPUs (AMD EPYC)."]}